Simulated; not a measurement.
{"formula": "Au8InGa2", "space_group": "C2/m", "property": "plasma frequency and Fermi velocity", "method": {"name": "r²SCAN", "program": "The DFT code and BoltzTraP2 26.3.1", "known_error": "In our tests on 28 metals, its plasma frequencies missed the measured ones by 13% in the median and were mostly too high, most of all in the magnets Fe and FeSn, at 1.7 and 2.6 times the measured."}, "notes": ["BoltzTraP2 interpolated the bands from 5980 irreducible k-points. The sums over the Fermi surface are at 300 K, without spin–orbit coupling. The plasma frequency is Drude's, unscreened. All electrons are taken to have one mean free path λ, which isn't calculated. Correlations that make electrons heavier are left out."], "structure": {"cell": {"a": 16.231, "b": 3.743, "c": 6.788, "beta": 104.65}, "sites": [["Au", "4i", 0.0808, 0, 0.4249], ["Au", "4i", 0.1761, 0, 0.9526], ["Au", "4i", 0.3215, 0, 0.7237], ["Au", "4i", 0.448, 0, 0.2674], ["In", "2a", 0, 0, 0], ["Ga", "4i", 0.2957, 0, 0.3293]], "relaxed_in": "r²SCAN", "starting_structure": "a calculated one from the Alexandria database"}, "values": {"plasma_frequency_eV": 6.25, "rms_fermi_velocity_1e5_m_per_s": 10.7, "resistivity_times_mean_free_path_1e-16_ohm_m2": 14.0, "lowest_plasma_frequency_eV": 5.81, "highest_plasma_frequency_eV": 6.56, "resistivity_times_mean_free_path_along_best_axis_1e-16_ohm_m2": 12.8, "resistivity_times_mean_free_path_along_worst_axis_1e-16_ohm_m2": 16.0}, "ground_state": {"method": "r²SCAN", "program": "dft", "energy_above_hull_meV_per_atom": 29, "magnetic_order": "none"}, "notes_on_the_results": {"notes": ["The plasma frequency is 6.56 eV along b, 6.36 at 16° from [101] and 5.81 at 25° from c, with a root mean square of 6.25. On their own k-mesh, these sums have 0.24 states per eV and atom at the Fermi level.", "The resistivity times λ is 12.8 × 10⁻¹⁶ Ω m² along b, 13.5 at 12° from [101] and 16.0 at 22° from c, with a harmonic mean of 14.0."]}, "run_times": {"this_property": ["r²SCAN single point with band energies, 17 runs (11 atoms, 240 k-points): from 18 s (bands at 112 k-points) to 36 s (bands at 855 k-points) on 16 vCPUs, summing to 7.8 min.", "BoltzTraP2, band interpolation and Boltzmann transport, 4 runs (11 atoms): from 15 s (5 bands, 112 irreducible k-points) to 42 s (6 bands, 2,119 irreducible k-points) on 4 vCPUs (AMD EPYC), summing to 92 s.", "BoltzTraP2, band interpolation and Boltzmann transport (11 atoms, 6 bands, 5,980 irreducible k-points): 2.4 min on 32 vCPUs (AMD EPYC).", "Together these used 3.5 vCPU-hours."]}}